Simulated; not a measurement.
{"formula": "Cs2TlBiF6", "space_group": "Fm-3m", "property": "spin–orbit splittings at the band edges", "method": {"name": "r²SCAN with spin–orbit coupling", "program": "dft", "known_error": "In our tests on 11 semiconductors with no atom heavier than tellurium, r²SCAN's split-off energies were typically 5% under the measured ones (in Carrier and Wei, arXiv:cond-mat/0403409), while its gaps are usually too narrow, and its spin splittings have had only one test against measurement (Sakano et al., arXiv:1205.3005)."}, "notes": ["The bands, and so the gap, were made self-consistent with spin–orbit coupling, with no atom moved.", "The crystal has an inversion, which with time reversal keeps every level twofold, so no band's spins are split.", "The remaining notes are on the crystal's structure and ground state.", "A real form can lie above another if it is made at high pressure or temperature. DFT can also misrank two forms, as r²SCAN puts rutile above anatase, and hcp Co above bcc.", "Without spin–orbit coupling, the gap in r²SCAN of a compound of Pb, Bi or Po can be far wider than the real one, as it is in PbTe and Bi₂Te₃.", "With spin–orbit coupling a gap in r²SCAN is usually too narrow, so it needn't be nearer the real one than the gap without."], "structure": {"cell": {"a": 9.79}, "sites": [["Cs", "8c", 0.25, 0.25, 0.25], ["Tl", "4a", 0, 0, 0], ["Bi", "4b", 0.5, 0.5, 0.5], ["F", "24e", 0.2698, 0, 0]], "relaxed_in": "r²SCAN", "starting_structure": "a measured one from the Crystallography Open Database"}, "values": {"r²SCAN_gap_without_the_coupling_eV": 3.31, "r²SCAN_gap_with_the_coupling_eV": 2.18, "valence_top_at": "Γ", "conduction_bottom_at": "Γ", "valence_spin_splitting_meV": 0, "valence_spin_splitting_coefficient_α_eV_Å": 0, "conduction_spin_splitting_meV": 0, "conduction_spin_splitting_coefficient_α_eV_Å": 0}, "ground_state": {"method": "r²SCAN", "program": "dft", "energy_above_hull_meV_per_atom": 26, "magnetic_order": "none"}, "notes_on_the_results": {"notes": ["Without the coupling, the conduction edge at Γ is a threefold level. With it, the second pair of levels there lies 1.48 eV higher than the first, and the third 1.48 eV higher. The closest fit to one threefold level has a split-off energy of 1.48 eV. That doesn't count as a value, since without the coupling another level lies 1.69 eV higher, and the coupling here may be strong enough to mingle the two.", "Without the coupling, the valence edge isn't a threefold level that lies clear of the other bands, so it gets no split-off energy.", "The remaining notes are on the crystal's structure and ground state.", "Another structure of this formula, one from Alexandria in space group P2_1/c, lies 14 meV per atom below the crystal."]}, "run_times": {"this_property": ["r²SCAN+SOC single point with band energies (10 atoms, 4×4×4 k-mesh, with a search for the band edges over many further k-points): 9 s on 16 vCPUs (AMD EPYC)."]}}